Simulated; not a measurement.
{"formula": "Tl2Mn3F8", "space_group": "C2/m", "property": "magnetic ordering temperature, exchange couplings and magnons", "method": {"name": "r²SCAN+U (U = 1.7 eV on Mn) fit to collinear orders' energies, with a classical Monte Carlo", "program": "The DFT code and UppASD 6.0.2", "known_error": "On oxides and fluorides with a U it was mostly too low, and came within a quarter of the measured ordering temperature for 7 of 9 in our first test but only 1 of 11 in a second, where it gave 0.1 to 2 times the measured one, and it was far too high for a ferromagnetic iodide."}, "notes": ["These values belong to the calculated collinear order, which may well not be the real one, and another order would have others.", "The couplings are from the energies of collinear orders, with the relaxed crystal held. 25 runs were made, in cells of up to 26 atoms. The k-meshes have 24 to 48 points.", "The model leaves out anisotropy, which can hold a collinear order against a small gain.", "The Curie–Weiss temperature is much rougher than an ordering temperature, and can have the wrong sign where couplings compete.", "A coupling's neighbours are the number of such pairs that an atom of its first site has, on average.", "With the same couplings, quantum spins S would have mean-field and Curie–Weiss temperatures (S + 1)/S times as large as these classical ones.", "With a U the couplings and magnons may still be too strong. Classical spins order too low, which can hide that in the temperature.", "An element's sites are numbered as they come in the structure.", "The values leave out spin–orbit coupling.", "The remaining notes are on the crystal's structure and ground state.", "In our tests on five chlorides and bromides, the gap in r²SCAN with a U was up to 1.5 eV too narrow. We have tested no fluoride, whose gap may be several eV too narrow.", "With spin–orbit coupling a gap in r²SCAN+U is usually too narrow, so it needn't be nearer the real one than the gap without.", "r²SCAN+U can choose the wrong magnetic order, or give one to a crystal that really has none."], "caution": "Some of these results are doubtful; see the notes after them.", "structure": {"cell": {"a": 13.099, "b": 6.594, "c": 5.639, "beta": 109.36}, "sites": [["Tl", "4i", 0.2855, 0, 0.8342], ["Mn", "2a", 0, 0, 0], ["Mn", "4h", 0, 0.2573, 0.5], ["F", "4i", 0.0853, 0, 0.4006], ["F", "4i", 0.4023, 0, 0.537], ["F", "8j", 0.0886, 0.2224, 0.884]], "relaxed_in": "r²SCAN+U (U = 1.7 eV on Mn)", "starting_structure": "a calculated one from the Alexandria database"}, "values": {"curie_temperature_K": null, "mean_field_temperature_K": null, "curie_weiss_temperature_K": 17, "model_keeps_the_order": false, "magnon_bandwidth_meV": null, "mean_spins_with_what_they_induce_μB": {"Mn1": 5.0, "Mn2": 5.0}, "chief_couplings": [{"pair": "Mn2–Mn2", "distance_Å": 3.2, "neighbours": 1, "J_meV": 2.13}, {"pair": "Mn2–Mn2", "distance_Å": 3.39, "neighbours": 1, "J_meV": 0.46}, {"pair": "Mn2–Mn2", "distance_Å": 6.55, "neighbours": 2, "J_meV": -0.02}, {"pair": "Mn2–Mn2", "distance_Å": 6.59, "neighbours": 2, "J_meV": -0.07}, {"pair": "Mn2–Mn2", "distance_Å": 6.59, "neighbours": 2, "J_meV": -0.04}, {"pair": "Mn2–Mn2", "distance_Å": 7.09, "neighbours": 2, "J_meV": -0.02}, {"pair": "Mn1–Mn2", "distance_Å": 3.29, "neighbours": 4, "J_meV": 1.1}, {"pair": "Mn1–Mn2", "distance_Å": 6.42, "neighbours": 4, "J_meV": -0.01}, {"pair": "Mn1–Mn1", "distance_Å": 5.64, "neighbours": 2, "J_meV": 0.03}]}, "ground_state": {"method": "r²SCAN+U", "program": "dft", "energy_above_hull_meV_per_atom": 56, "magnetic_order": "ferromagnetic", "kind_of_order_is_decided_in_this_method": false}, "notes_on_the_results": {"notes": ["They are fitted to E = −Σ J e·e over pairs of unit vectors, so a positive J favours parallel spins. There are 15 couplings, out to 7.3 Å, which take in those of longer bonds. Of the couplings, 6 are too small to tell from none, and taken as none. The fit misses the energies by 0.01 meV per spin, where those energies span 4.3 meV per spin.", "All of one atom's couplings add up to: Mn1 +4.44, Mn2 +4.46 meV.", "Cooled in UppASD, the model ends in another collinear order, 0.07 meV per spin below this order. That gain is 3.1% of the cooled state's energy. In that state the Mn2–Mn2 pairs at 6.55 Å that are parallel in this order have a mean cosine of −1.00, and the Mn2–Mn2 pairs at 7.09 Å that are parallel in this order have a mean cosine of −1.00.", "In a classical Monte Carlo (UppASD) the cooled state orders at 8.5 K, against 18 K in mean field. Since that state isn't the collinear order that was calculated, neither of its temperatures is given as a value.", "The remaining notes are on the crystal's structure and ground state.", "The magnetic order is undecided, since the lowest states are too close to rank with confidence.", "The gap depends on the order: in r²SCAN+U and on the same k-points, another state, with opposed spins and no net moment, has a gap that is 0.13 eV wider."]}, "run_times": {"this_property": ["r²SCAN+U single point, 3 runs (13 atoms, 48 k-points, spin-polarised): 18 to 27 s each on 4 vCPUs (Intel Xeon), summing to 65 s.", "r²SCAN+U single point, 22 runs (26 atoms, 24 k-points, spin-polarised): 9 to 34 s each on 16 vCPUs (Intel Xeon), summing to 6.2 min.", "UppASD, classical Heisenberg Monte Carlo temperature scan with the model's ground state (3 spins and 19 couplings per cell, supercells of some thousands of spins): 27 s on 16 vCPUs (AMD EPYC).", "Together these used 1.8 vCPU-hours."]}}